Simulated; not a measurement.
{"formula": "C14H19NO4S", "space_group": "P2_1", "property": "Bader charges", "method": {"name": "r²SCAN+rVV10, with Bader's analysis of the density", "program": "our DFT code", "known_error": "In our tests on over 100 crystals, our DFT code's and VASP's mean charges of an element differed by 0.01 e in the median, and by about 0.3 e at most, in perchlorates, where our DFT code's match a calculation with all the electrons."}, "notes": ["Sites are numbered by element in the order of the structure's list, and are given only where an element's atoms differ by 0.05 e or more.", "A Bader charge is not an oxidation state: in a salt it's usually smaller, and in an alloy it also counts how the atoms share the space.", "Our own script averages the atoms' charges, and gives any maximum of the density on a bond between two like atoms of a non-metal or metalloid to those atoms.", "The remaining notes are on the crystal's structure and ground state.", "In a crystal of molecules, the gap in r²SCAN+rVV10 was typically 35 to 45% narrower than by G₀W₀ in our tests."], "values": {"mean_charges_e": {"C": 0.29, "H": 0.11, "O": -1.21, "N": -1.29, "S": 0.0}, "charges_of_unlike_sites_e": {"C1": -0.05, "C2": -0.05, "C3": -0.03, "C4": -0.11, "C5": -0.05, "C6": -0.04, "C7": -0.05, "C8": -0.05, "C9": 1.69, "C10": 0.39, "C11": -0.03, "C12": 1.51, "C13": 0.56, "C14": 0.32, "H1": 0.09, "H2": 0.05, "H3": 0.09, "H4": 0.05, "H5": 0.04, "H6": 0.49, "H7": 0.04, "H8": 0.07, "H9": 0.07, "H10": 0.05, "H11": 0.63, "H12": 0.08, "H13": 0.07, "H14": 0.06, "H15": 0.07, "H16": 0.05, "H17": 0.01, "H18": 0.04, "H19": 0.06, "O1": -1.22, "O2": -1.19, "O3": -1.16, "O4": -1.25}, "mean_basin_volumes_Å3": {"C": 9.1, "H": 5.9, "O": 15.4, "N": 12.5, "S": 24.3}}, "structure": {"cell": {"a": 6.029, "b": 13.215, "c": 8.597, "beta": 93.75}, "sites": [["C", "2a", -0.0085, 0, 0.2875], ["C", "2a", 0.109, 0.3688, 0.536], ["C", "2a", 0.0962, 0.8217, 0.4514], ["C", "2a", 0.1456, 0.7256, 0.5416], ["C", "2a", 0.1615, 0.4573, 0.6179], ["C", "2a", 0.1668, 0.6039, 0.1051], ["C", "2a", 0.1954, 0.9528, 0.272], ["C", "2a", 0.2468, 0.8639, 0.3532], ["C", "2a", 0.3, 0.8832, 0.7831], ["C", "2a", 0.306, 0.0385, 0.654], ["C", "2a", 0.3157, 0.3414, 0.9619], ["C", "2a", 0.3404, 0.6443, 1.0039], ["C", "2a", 0.3357, 0.3013, 0.1273], ["C", "2a", 0.4177, 0.7817, 0.8156], ["H", "2a", 0.075, 0.5426, 0.0449], ["H", "2a", 0.047, 0.5703, 0.7732], ["H", "2a", 0.0258, 0.7145, 0.6301], ["H", "2a", 0.1297, 0.6598, 0.4642], ["H", "2a", 0.0487, 0.6619, 0.1357], ["H", "2a", 0.1256, 0.7539, 0.9269], ["H", "2a", 0.1421, 0.3598, 0.9314], ["H", "2a", 0.1406, 0.0228, 0.6014], ["H", "2a", 0.2285, 0.336, 0.4616], ["H", "2a", 0.249, 0.5709, 0.2098], ["H", "2a", 0.279, 0.1595, 0.0937], ["H", "2a", 0.2976, 0.0854, 0.7576], ["H", "2a", 0.2744, 0.3581, 0.2055], ["H", "2a", 0.3216, 0.4933, 0.6076], ["H", "2a", 0.3148, 0.9859, 0.1978], ["H", "2a", 0.4079, 0.8285, 0.3441], ["H", "2a", 0.3698, 0.2855, 0.8789], ["H", "2a", 0.4135, 0.4104, 0.9507], ["H", "2a", 0.4082, 0.0733, 0.5692], ["O", "2a", 0.1198, 0.9029, 0.8294], ["O", "2a", 0.2009, 0.2147, 0.1451], ["O", "2a", 0.4155, 0.9444, 0.6971], ["O", "2a", 0.4791, 0.1001, 0.004], ["N", "2a", 0.2865, 0.7303, 0.9264], ["S", "2a", 0.427, 0.7108, 0.6303]], "relaxed_in": "r²SCAN+rVV10", "starting_structure": "a measured one from the Crystallography Open Database"}, "ground_state": {"method": "r²SCAN+rVV10", "program": "our DFT code", "energy_above_hull_meV_per_atom": 162, "magnetic_order": "none"}, "notes_on_the_results": {"notes": ["The remaining notes are on the crystal's structure and ground state.", "Its volume ends 5% smaller than in the measured structure from which it began. The calculation leaves out thermal and zero-point expansion."]}, "run_times": {"this_property": ["Our DFT code, r²SCAN+rVV10 single point with Bader charges (78 atoms, 60 k-points): 63 s on 16 vCPUs (Intel Xeon)."]}}